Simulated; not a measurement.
{"formula": "RaLa2H8", "space_group": "Immm", "property": "band gap's change with temperature", "method": {"name": "the non-adiabatic theory of Allen, Heine and Cardona, with r²SCAN's electrons and harmonic phonons from displaced atoms in a supercell", "program": "VASP 6.6.1, with our DFT code for the Born charges and the electronic permittivity; phonopy 4.13.0 to test the phonons; and our own scripts for the force constants", "known_error": "In our tests on tetrahedral group IV, III–V and II–VI semiconductors, 12 slopes near 300 K were typically 12% off measurement, mostly too gentle, and 15 zero-point shifts 40% off (most against the values in Miglio et al., arXiv:2011.12765), mostly too large in size, but other crystals may err far more: in LiH the method missed nearly all of the gap's measured fall from 0 to 300 K."}, "notes": ["The values leave out spin–orbit coupling.", "The remaining notes are on the crystal's structure and ground state.", "Nearly all the compounds of Ra from which the hull is built are copies of like elements' compounds, so a missing competing phase is likelier than usual.", "The gap in r²SCAN is typically 20 to 30% too narrow, by our tests."], "structure": {"cell": {"a": 4.015, "b": 6.062, "c": 12.223}, "sites": [["Ra", "2a", 0, 0, 0], ["La", "4i", 0, 0, 0.3177], ["H", "4h", 0, 0.1879, 0.5], ["H", "4j", 0.5, 0, 0.1779], ["H", "8l", 0, 0.2831, 0.1682]], "relaxed_in": "r²SCAN", "starting_structure": "a guess, made by putting other elements into another crystal's structure, with its cell estimated from like compounds, by learned potentials and a fit to DFT's volumes"}, "values": {"slope_at_300_K_meV_per_K": null, "zero_point_shift_meV": null, "shift_at_300_K_meV": null}, "ground_state": {"method": "r²SCAN", "program": "our DFT code", "energy_above_hull_meV_per_atom": 24, "band_gap_eV": 2.01, "band_gap_with_spin_orbit_eV": 2.01, "magnetic_order": "none"}, "notes_on_the_results": {"notes": ["No shift is given. In r²SCAN it has an imaginary phonon, of 16i meV, away from Γ, so there are no harmonic vibrations to average over. That phonon's wave vector is (0.5, 0, 0), in the reciprocal axes of the cell that is given. Anharmonicity, which is left out, may still hold a warm crystal in this structure."]}, "run_times": {"this_property": ["Our DFT code, r²SCAN single point (11 atoms, 120 k-points): 6 s on 4 vCPUs (Intel Xeon).", "Our DFT code, r²SCAN DFPT permittivity and Born charges with their ground state (11 atoms, 120 k-points, 480-point k-mesh for the field's response in a reduced basis, 1,120-point k-mesh for the sum of the electric susceptibility): 61 s on 16 vCPUs (AMD EPYC).", "The learned potential PET-MAD, relaxation, and quasi-harmonic phonons in supercells (11-atom unit cell): 1.7 min on 4 vCPUs (Intel Xeon)."]}}